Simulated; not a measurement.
{"formula": "Mg3Ag2Zn3", "space_group": "Pmmm", "property": "electric field gradients and quadrupole couplings", "method": {"name": "r²SCAN", "program": "dft", "known_error": "In our tests on 74 crystals, 83 quadrupole couplings of various elements lay typically 10% from the measured ones, and within 25% four times in five, though small ones can be far off."}, "caution": "Some of these results are doubtful; see the notes after them.", "values": {"sites": null}, "structure": {"cell": {"a": 4.478, "b": 4.526, "c": 6.65}, "sites": [["Mg", "1a", 0, 0, 0], ["Mg", "1c", 0, 0, 0.5], ["Mg", "1f", 0.5, 0.5, 0], ["Ag", "2s", 0.5, 0, 0.2579], ["Zn", "1h", 0.5, 0.5, 0.5], ["Zn", "2r", 0, 0.5, 0.2673]], "relaxed_in": "r²SCAN", "starting_structure": "a calculated one from the Alexandria database"}, "ground_state": {"method": "r²SCAN", "program": "dft", "energy_above_hull_meV_per_atom": 81, "magnetic_order": "none"}, "notes_on_the_results": {"notes": ["The gradients are for atoms at rest. Vzz is the tensor's principal value of largest size, in 10²¹ V/m², and η its asymmetry. C_Q is the size of eQVzz/h, for ⁶⁷Zn, which has spin 5/2 and Q = +122 mb (Stone, IAEA, INDC(NDS)-0833, 2021). A site's number counts its element's sites in the structure's order. None is given as a value, since a gradient at Zn didn't settle.", "At Zn1, Vzz = +1.24 along c and η = 0.52, so ⁶⁷Zn has C_Q = 3.67 MHz and its highest NQR line at 1.05 MHz.", "The gradient at Zn2 didn't settle, since its Vzz of about −0.19 changes by 0.07 on a coarser mesh of k-points.", "Vzz at other sites: Mg1 +0.44, Mg2 +0.21, Mg3 −0.57, Ag −1.27 (with η = 0.96, so of unsure sign).", "At another element's site that isn't called unsure, a coarser mesh of k-points may change the gradient by up to a quarter, or by 0.04 × 10²¹ V/m² where it is small."]}, "run_times": {"this_property": ["r²SCAN single point with electric field gradients, 2 runs (8 atoms): 15 s (1,400 k-points) and 22 s (3,000 k-points) on 16 vCPUs (Intel Xeon)."]}}